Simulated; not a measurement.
{"material": "amorphous Si₅₈B₂₄Ge₁₈ oxide", "nominal_atomic_percent": {"B": 8.33, "Ge": 6.25, "O": 65.28, "Si": 20.14}, "how_its_cells_were_made": "The learned potential PET-MAD-S 1.6 cooled 6 melts of about 99 atoms (starting temperature 3600 to 4500 K) at 98 to 120 K/ps, with its pressure corrected to DFT's, to 45% of their starting temperature, and then to 300 K in a few ps. VASP, in r²SCAN+rVV10 without spin, then relaxed each glass's atoms and volume at 0 K. Springs kept the hot anions from pairing. So fast a quench leaves more disorder than a real glass has, and the composition may really crystallise or unmix.", "cell": "Number 6 of 6. One cell's values scatter about the glass's.", "atoms_in_the_cell": {"B": 8, "Ge": 6, "O": 64, "Si": 20}, "structure": {"method": "A learned potential's quench, last relaxed in r²SCAN+rVV10 by our DFT code.", "cubic_cell_side_angstrom": 10.927, "positions_angstrom": {"B": [[10.46, 8.2, 0.69], [3.8, 5.65, 4.19], [3.04, 8.22, 10.37], [8.63, 8.16, 4.59], [3.25, 2.26, 7.81], [1.85, 7.2, 4.46], [5.61, 3.97, 5.12], [8.49, 1.06, 8.8]], "Ge": [[7.83, 0.94, 2.09], [3.86, 7.78, 7.8], [0.55, 5.66, 10.73], [8.1, 5.34, 9.66], [10.66, 0.11, 7.21], [7.66, 8.25, 0.43]], "O": [[8.96, 7.32, 3.56], [4.88, 8.49, 6.58], [2.43, 8.69, 7.4], [0.58, 8.77, 1.3], [2.76, 1.08, 10.89], [0.77, 0.07, 3.91], [0.07, 3.51, 8.2], [3.93, 1.37, 8.59], [7.79, 9.18, 4.35], [9.15, 7.94, 5.84], [2.88, 9.63, 4.96], [10.51, 7.08, 10.79], [10.84, 9.83, 6.0], [0.77, 7.42, 5.28], [0.79, 10.51, 8.51], [6.4, 4.23, 6.36], [7.04, 9.16, 10.0], [2.73, 3.31, 1.22], [7.92, 5.19, 2.57], [9.2, 2.05, 9.51], [1.78, 5.52, 9.52], [3.57, 5.41, 2.82], [4.12, 8.08, 9.54], [6.45, 3.58, 3.99], [9.26, 8.8, 0.83], [7.66, 6.6, 10.75], [8.25, 5.49, 7.94], [2.65, 10.02, 2.38], [9.87, 4.62, 10.23], [6.94, 4.09, 9.96], [5.08, 2.45, 10.73], [4.75, 2.86, 5.39], [2.99, 3.53, 8.27], [8.47, 5.38, 5.26], [3.12, 8.02, 0.79], [0.7, 2.8, 10.57], [0.04, 1.6, 6.43], [0.01, 8.02, 7.84], [1.69, 3.87, 3.5], [10.43, 2.47, 3.78], [2.83, 1.81, 6.6], [5.23, 9.08, 4.04], [10.35, 5.1, 3.43], [5.78, 4.35, 1.41], [9.41, 0.41, 2.61], [4.35, 4.9, 10.11], [4.86, 5.19, 4.84], [1.25, 5.42, 1.36], [8.87, 3.25, 6.71], [7.65, 0.23, 0.53], [4.84, 0.17, 5.82], [7.18, 0.82, 9.06], [2.88, 6.42, 4.9], [1.78, 8.5, 9.88], [0.28, 4.09, 5.69], [3.18, 1.14, 4.05], [9.07, 0.23, 7.9], [0.82, 1.42, 1.75], [5.1, 10.84, 10.44], [3.7, 6.04, 7.8], [6.6, 0.11, 3.0], [6.72, 8.53, 1.89], [1.85, 7.64, 3.17], [7.73, 2.65, 1.92]], "Si": [[1.77, 2.12, 0.68], [5.52, 3.99, 10.79], [10.81, 1.08, 3.02], [10.48, 3.1, 6.73], [7.92, 4.58, 6.56], [2.37, 4.55, 2.2], [8.89, 5.71, 3.74], [10.39, 3.11, 9.62], [2.36, 10.69, 3.83], [6.9, 3.93, 2.53], [4.21, 1.23, 10.17], [0.22, 3.88, 4.1], [4.47, 9.56, 5.4], [6.7, 10.73, 10.23], [2.07, 8.59, 1.91], [3.96, 1.52, 5.44], [10.68, 8.23, 6.23], [6.6, 9.43, 3.26], [3.23, 4.98, 8.93], [1.23, 8.94, 8.44]]}}, "density": {"method": "The volume that VASP's r²SCAN+rVV10 gave after the learned potential's quench.", "known_error": "It was 4% from the measured density (root mean square) in 45 oxide glasses and dense films.", "g_per_cm3": 2.68}, "thermal_conductivity": {"method": "Calculated by the harmonic theory of Allen and Feldman, in r²SCAN+rVV10 without spin, by our plane-wave PAW DFT code. That relaxed the cell's atoms again at its volume, to 0.003 eV/Å, and found its force constants by perturbation theory, at 500 eV and Γ. They were interpolated to 4×4×4 wavevectors, with the long-ranged forces of the Born charges. A mode's diffusivity sums its couplings to the others by the heat flux, and we gave that sum's delta function a Gaussian's standard deviation of 1.6 meV, which is four spacings of the lower half of the modes. The modes have Bose–Einstein statistics, and the structure is frozen at every temperature. Anharmonicity, the long free paths of sound waves, any electrons' heat and a film's interfaces are left out.", "known_error": "It usually reads low, and it failed its check on films. For about 55 bulk oxide glasses at room temperature, it gave a median 0.8 of the measured value, and 0.65 to 1.1 for eight in ten. About a quarter of those were measured as diffusivities, which we multiplied by our own heat capacities. For 19 oxide and nitride films the median was 0.8 too, but that range was 0.5 to 1.6, and it predicted the changes between one laboratory's films no better than assuming none. In–Zn and In–Ga–Zn oxides read 0.45 to 0.75, and no oxide of Hf or Zr could be checked. Other temperatures are nearly unchecked, and the cold values can be much lower still, as Si₃N₄'s was at 100 K.", "cautions": ["Some of these results are doubtful; see the notes after them."], "at_300_k_w_per_m_k": 0.743, "along_x_y_and_z_at_300_k_w_per_m_k": [0.749, 0.657, 0.823], "by_temperature_w_per_m_k": {"100 K": 0.402, "150 K": 0.536, "200 K": 0.627, "250 K": 0.693, "300 K": 0.743, "400 K": 0.814, "500 K": 0.861, "600 K": 0.893}, "notes_on_the_results": {"cautions": ["In this cell, some interpolated modes away from Γ are imaginary, and are left out."]}}, "dielectric_response": {"method": "Perturbation theory in r²SCAN+rVV10 by our DFT code, on a shifted 2×2×2 mesh, with the ions' part from the harmonic modes at Γ. One soft mode can dominate that part in a cell.", "known_error": "These weren't themselves checked against measurements. In 356 oxide cells both constants were a median 2% above those of a method in VASP, whose static constant erred by about 25% against measured oxides. That one was 1.6 to 1.8 times too high for five of nine films with much La or Zr, and only 0.4 to 0.6 of the four highest measured constants, those of Nb₂O₅, SrTa₂O₆, LaLuO₃ and a bismuth borate.", "electronic_dielectric_constant": 2.39, "static_dielectric_constant": 4.58, "mean_born_charges_e": {"B": 2.37, "Ge": 3.28, "O": -1.62, "Si": 3.26}}, "run_times": ["r²SCAN+rVV10 relaxation, perturbation theory with a field and Allen–Feldman sums in our DFT code (98 atoms): 373 s on 16 vCPUs (AMD EPYC)."]}